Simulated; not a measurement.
{"formula": "PbCrPaO6", "space_group": "P312", "property": "orbital make-up of the electronic states", "method": {"name": "r²SCAN, with Löwdin's projections of the states", "program": "our DFT code", "known_error": "In our tests on 61 crystals, our DFT code and VASP agreed within 0.05 eV on a centre and 1 point on a share nine times in ten, but another choice of orbitals often changes a share by 10 to 60% of itself, and typically moves a centre by 0.1 eV, or by 0.3 for an early metal's d and 0.7 for a metal's p."}, "notes": ["Our DFT code projects the states on free atoms' orbitals, made orthogonal by Löwdin's method, and our own script averages over energy, so counts and shares are approximate.", "A shell's centre is the mean energy of the middle 80% of its filled states, over all its element's atoms, and its marks are the means around their 10% and 90% points. Its count includes its share of the bonds, so a formally empty shell has one too.", "What a shell has below the lowest energy that is counted, as in the 2s bands of N, O and F, is left out, so its count can be short.", "Energies are from the valence-band top, and states are counted down to −12 eV, or −17 for Pb 6s. A shell may have gaps between its marks, so its centre is a mean and needn't be a level. Weight in a distant band can pull a mark far out, and the centre too.", "In reality the 5f states of Pa are much changed by spin–orbit coupling and by correlation, which are left out, so their figures are only a rough guide.", "The shares of the highest filled and the lowest empty state are means over any states that are degenerate with them. Those within 0.3 eV can differ, since a flatter band nearby can outweigh that state.", "The rest of the states lies in shells that aren't named, such as most elements' outer s, or in no orbital, as between the atoms. Most metals' empty p shells aren't projected on, so their neighbours' counts and shares take in part of that weight.", "The d shell of Pa is wide enough to take in part of the neighbours' states, so its weight in the filled states can be too high.", "These states are calculated without spin–orbit coupling, which would split Pb 6p.", "The remaining notes are on the crystal's structure and ground state.", "Few compounds of Pa have been made, so a missing competing phase is likelier than usual.", "r²SCAN can choose the wrong magnetic order, or give one to a crystal that really has none."], "caution": "The crystal's structure or ground state is in some doubt; see the notes after the results.", "structure": {"cell": {"a": 5.294, "c": 4.787}, "sites": [["Pb", "1a", 0, 0, 0], ["Cr", "1c", "1/3", "2/3", 0], ["Pa", "1f", "2/3", "1/3", 0.5], ["O", "6l", 0.0188, 0.3586, 0.2353]], "relaxed_in": "r²SCAN", "starting_structure": "a calculated one from the Alexandria database"}, "values": {"filled_shells": {"Pb 6s": {"electrons_per_atom": 1.0, "centre_eV": -7.99, "lower_mark_eV": -10.1, "upper_mark_eV": -4.3}, "Pb 6p": {"electrons_per_atom": 0.9, "centre_eV": -4.76, "lower_mark_eV": -5.6, "upper_mark_eV": -2.7}, "Cr 3d": {"electrons_per_atom": 4.1, "centre_eV": -2.03, "lower_mark_eV": -5.0, "upper_mark_eV": -0.2}, "Pa 6d": {"electrons_per_atom": 1.5, "centre_eV": -4.21, "lower_mark_eV": -5.9, "upper_mark_eV": -2.0}, "Pa 5f": {"electrons_per_atom": 1.4, "centre_eV": -2.94, "lower_mark_eV": -4.7, "upper_mark_eV": -1.5}, "O 2p": {"electrons_per_atom": 4.8, "centre_eV": -3.27, "lower_mark_eV": -5.3, "upper_mark_eV": -1.7}}, "shares_within_0.3_eV_of_the_valence_band_top_percent": {"Cr 3d": 63, "O 2p": 30, "Pa 5f": 3, "Pa 6d": 1, "Pb 6p": 1, "the rest": 2}, "shares_within_0.3_eV_of_the_conduction_band_bottom_percent": {"Pa 5f": 36, "Pb 6s": 27, "O 2p": 22, "Cr 3d": 3, "Pa 6d": 2, "the rest": 10}, "shares_of_the_highest_filled_state_percent": {"Cr 3d": 60, "O 2p": 35, "Pa 5f": 3, "Pb 6p": 1, "the rest": 2}, "shares_of_the_lowest_empty_state_percent": {"Pa 5f": 34, "Pb 6s": 26, "O 2p": 22, "Cr 3d": 3, "the rest": 15}}, "ground_state": {"method": "r²SCAN", "program": "our DFT code", "energy_above_hull_meV_per_atom": 175, "magnetic_order": "antiferromagnetic"}, "notes_on_the_results": {"notes": ["The remaining notes are on the crystal's structure and ground state.", "Without a U, the gap in r²SCAN of a compound with moments on an open d shell can be several times too narrow."]}, "run_times": {"this_property": ["Our DFT code, r²SCAN single point with density of states (18 atoms, 90 k-points, 792-point k-mesh for the density of states, spin-polarised): 1.8 min on 16 vCPUs (Intel Xeon)."]}}